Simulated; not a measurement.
{"formula": "K2EuGeSe5", "space_group": "P2_1/c", "property": "the band gap in LAK, TASK, mTASK or HLE17, semilocal stand-ins for a hybrid", "method": {"name": "a meta-GGA made for gaps, starting from the crystal as relaxed in r²SCAN+rVV10", "program": "VASP 6.6.1", "settings": {"functional": "mTASK"}, "in_general": "Each meta-GGA is self-consistent on the ground state's structure and magnetic order, without spin–orbit coupling. Against measured gaps, our mean signed errors for s–p semiconductors and for insulators over 4.5 eV were: TASK +0.1 and −0.5 eV, mTASK +0.4 and +0.5, LAK −0.2 and −2.4, HLE17 −0.3 and −1.7, and r²SCAN −0.6 and −2.5. All were low for oxides with empty d shells, and TASK averaged −0.7 in oxides and fluorides. VASP gives the levels, and our own scripts find the band edges. Any check in GPAW calls Libxc through a wrapper of our own for LAK and HLE17, and makes some of its PAW files afresh."}, "values": {"band_gap_in_mTASK_in_eV": null, "excess_of_the_least_direct_gap_over_the_band_gap_in_mTASK_in_eV": null}, "structure": {"cell": {"a": 11.747, "b": 9.885, "c": 8.801, "beta": 90.51}, "sites": [["K", "4e", 0.0417, 0.2042, 0.0223], ["K", "4e", 0.1985, 0.5496, 0.8705], ["Eu", "4e", 0.4844, 0.2283, 0.1029], ["Ge", "4e", 0.2525, 0.0175, 0.7985], ["Se", "4e", 0.0687, 0.5123, 0.1979], ["Se", "4e", 0.2531, 0.6425, 0.5037], ["Se", "4e", 0.2894, 0.2425, 0.8662], ["Se", "4e", 0.4066, 0.537, 0.1355], ["Se", "4e", 0.4181, 0.5649, 0.67]], "relaxed_in": "r²SCAN+rVV10", "starting_structure": "a measured one from the Crystallography Open Database"}, "notes_on_the_results": {"notes": ["Band gap in mTASK, by VASP, on the structure and in the magnetic order that r²SCAN+rVV10 gave: not settled, since the electrons did not reach self-consistency. VASP's last run ended with a residual of 0.44 in the density, where under 0.02 is needed."]}, "run_times": {"this_calculation": ["VASP, mTASK ground state and band-edge search, including its r²SCAN start, with its SCF unconverged, 2 runs (36 atoms, 24 k-points, spin-polarised): 4.9 to 6.5 h each on 60 vCPUs (AMD EPYC)."]}}